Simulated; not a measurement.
{"formula": "SrNiTeO6", "space_group": "P312", "property": "dielectric response", "method": {"name": "r²SCAN+U (U = 2.4 eV on Ni) perturbation theory, at 0 K", "program": "dft", "known_error": "In our tests against measurements, in r²SCAN without a U, electronic permittivities under 5, in transition metals' compounds, were typically 10% off (4 crystals), and static ones under 20 were 4% off (85, mostly measured at room temperature)."}, "notes": ["The indices and the reflectance, at normal incidence, hold well below the gap and above the vibrations, and the polarisability is by Clausius and Mossotti's relation. A single permittivity is a mean over directions, and the single index and the reflectance follow from the mean electronic permittivity. The principal indices are listed lowest first, and the birefringence is their spread.", "Tensors have x along a and y in the plane of a and b, and a Born tensor is that of the atom at its site's listed position, with a row for each direction of the field.", "The listed frequencies are harmonic, at Γ and transverse, with each degenerate set given once. Stability away from Γ wasn't calculated.", "The static permittivity is for a cell that keeps its shape, so it leaves out any part from a piezoelectric strain.", "The values leave out spin–orbit coupling.", "The remaining notes are on the crystal's structure and ground state.", "In a compound of low-spin Fe, Co or Ni without moments, the gap in r²SCAN+U can be too wide as well as too narrow."], "caution": "Some of these results are doubtful; see the notes after them.", "structure": {"cell": {"a": 5.012, "c": 5.459}, "sites": [["Sr", "1a", 0, 0, 0], ["Ni", "1d", "1/3", "2/3", 0.5], ["Te", "1f", "2/3", "1/3", 0.5], ["O", "6l", 0.0079, 0.3811, 0.6956]], "relaxed_in": "r²SCAN+U (U = 2.4 eV on Ni)", "starting_structure": "a calculated one from the Alexandria database"}, "values": {"static_permittivity": 9.9, "electronic_permittivity": 4.69, "ionic_permittivity": 5.21, "refractive_index": 2.17, "principal_refractive_indices": [1.806, 2.326, 2.326], "birefringence": 0.52, "reflectance_below_the_gap": 0.136, "electronic_polarisability_Å3_per_formula_unit": 15.6, "static_permittivity_tensor": [[11.3, 0, 0], [0, 11.3, 0], [0, 0, 7.13]], "electronic_permittivity_tensor": [[5.41, 0, 0], [0, 5.41, 0], [0, 0, 3.26]], "born_charges_e": [{"site": "Sr", "mean": 2.86, "tensor": [[2.48, 0, 0], [0, 2.48, 0], [0, 0, 3.61]]}, {"site": "Ni", "mean": 2.12, "tensor": [[2.62, 0, 0], [0, 2.62, 0], [0, 0, 1.13]]}, {"site": "Te", "mean": 4.65, "tensor": [[5.98, 0, 0], [0, 5.98, 0], [0, 0, 1.99]]}, {"site": "O", "mean": -1.6, "tensor": [[-1.85, -0.37, 0.07], [-0.89, -1.84, 0.52], [-0.09, 0.44, -1.12]]}], "infrared_active_frequencies_cm-1": [125, 150, 222, 234, 296, 329, 380, 527, 540, 592, 603, 652, 703], "permittivity_that_each_adds": [1.4, 1.02, 0.0, 0.33, 0.1, 0.64, 0.13, 1.25, 0.01, 0.01, 0.09, 0.16, 0.07], "other_optical_frequencies_cm-1": [333, 608, 704], "highest_polar_longitudinal_frequency_cm-1": 718}, "ground_state": {"method": "r²SCAN+U", "program": "dft", "energy_above_hull_meV_per_atom": 5, "magnetic_order": "none"}, "notes_on_the_results": {"notes": ["The k-mesh may be coarse for the vibrations. It wasn't refined further, since a small error in their forces would change the static permittivity by under 4%.", "Of the 5.21 that the ions add to the mean permittivity, 1.40 comes from the vibration at 125 cm⁻¹ (kinetic energy 76% Sr and 11% Te), 1.25 from that at 527 cm⁻¹ (69% O and 31% Ni) and 1.02 from that at 150 cm⁻¹ (59% Sr and 32% O). The polar vibrations' mean frequency, weighted by what each adds and taken over inverse squares, is 184 cm⁻¹.", "The lowest optical vibration's kinetic energy is 76% Sr and 11% Te, and the highest one's 100% O."]}, "run_times": {"this_property": ["r²SCAN+U DFPT Γ-point phonons, permittivity and Born charges with their ground state (9 atoms, 150 k-points, further k-points of its own for the field's response): 28 s on 16 vCPUs (AMD EPYC)."]}}